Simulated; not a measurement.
{"formula": "AcMn3Cr4O12", "space_group": "Im-3", "property": "magnetic ground state among collinear orders", "method": {"name": "r²SCAN+U (U = 1.7 eV on Mn and 1 eV on Cr)", "program": "dft", "known_error": "On oxides and halides with a U in our tests, it told rightly whether a magnet has a net moment or is an antiferromagnet in 158 of 184, missed measured ordered moments by 0.3 μB on average, and gave an order to 10 of 11 that really have none."}, "notes": ["The moments are spins alone, and a site's is that within a sphere whose radius is about 0.4 of its atom's shortest bond.", "The values with spin–orbit coupling rest on a further run, with no atom moved and the spins started along c. All the others leave it out.", "In our tests on oxides, the gap in r²SCAN with a U missed measured ones by 0.5 eV on average, and was about as often too wide as too narrow."], "caution": "Some of these results are doubtful; see the notes after them.", "values": {"magnetic_order": "antiferromagnetic", "kind_of_order_is_decided_in_this_method": true, "net_moment_μB_per_formula_unit": 0.0, "site_moments_μB": {"Mn": [3.39, -3.39], "Cr": [2.38, -2.38], "O": [0.04, -0.04]}, "with_spin_orbit": {"sizes_of_spin_moments_μB": {"Mn": 3.39, "Cr": 2.38}}, "without_it_on_the_same_k_points": {"sizes_of_spin_moments_μB": {"Mn": 3.39, "Cr": 2.38}}, "list_of_orders": [{"order": "the ground state's order (spins opposed in half of the Cr–Mn pairs at 3.23 Å, all of the Mn–Mn pairs at 3.73 Å and all of the Cr–Cr pairs at 3.73 Å)", "energy_meV_per_magnetic_atom": -2.3}, {"order": "parallel spins", "energy_meV_per_magnetic_atom": 0}, {"order": "spins opposed in half of the Cr–Mn pairs at 3.23 Å, 1/3 of the Mn–Mn pairs at 3.73 Å and all of the Cr–Cr pairs at 3.73 Å", "energy_meV_per_magnetic_atom": 1.6}, {"order": "Cr opposed to Mn (spins opposed in all of the Cr–Mn pairs at 3.23 Å, none of the Mn–Mn pairs at 3.73 Å and none of the Cr–Cr pairs at 3.73 Å)", "energy_meV_per_magnetic_atom": 51}]}, "structure": {"cell": {"a": 7.448}, "sites": [["Mn", "6b", 0, 0.5, 0.5], ["Cr", "8c", 0.25, 0.25, 0.25], ["Ac", "2a", 0, 0, 0], ["O", "24g", 0, 0.1787, 0.3122]], "relaxed_in": "r²SCAN+U (U = 1.7 eV on Mn and 1 eV on Cr)", "starting_structure": "a calculated one from the Alexandria database"}, "ground_state": {"method": "r²SCAN+U", "program": "dft", "energy_above_hull_meV_per_atom": 0}, "notes_on_the_results": {"notes": ["By their coarse meshes of k-points, the list's energies can be several meV off.", "Spins are opposed in half of the Cr–Mn pairs at 3.22 Å and in all of the Cr–Cr pairs at 3.72 Å. The spins form (111) layers 1.1 Å apart, two up and two down.", "This is the lowest state found from 13 collinear starts. The list's distances and energies, per Mn or Cr atom, are from rougher runs with fewer k-points, on the structure relaxed from parallel spins. With the two compared states relaxed and with the full k-points, this state lies 3.1 meV per Mn or Cr atom below parallel spins. The list leaves out further states, from +2.1 up.", "The electrons with a U may settle in several states, and this is the lowest that a search found in this cell."]}}